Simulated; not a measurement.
{"formula": "KZr2Te6", "space_group": "Amm2", "property": "plasma frequency and Fermi velocity", "method": {"name": "r²SCAN+rVV10", "program": "The DFT code and BoltzTraP2 26.3.1", "known_error": "In our tests on 28 metals, its plasma frequencies missed the measured ones by 13% in the median and were mostly too high, most of all in the magnets Fe and FeSn, at 1.7 and 2.6 times the measured."}, "notes": ["BoltzTraP2 interpolated the bands from 351 irreducible k-points. The sums over the Fermi surface are at 300 K, without spin–orbit coupling. The plasma frequency is Drude's, unscreened. All electrons are taken to have one mean free path λ, which isn't calculated. Correlations that make electrons heavier are left out."], "caution": "Some of these results are doubtful; see the notes after them.", "structure": {"cell": {"a": 5.968, "b": 4.029, "c": 23.435}, "sites": [["K", "2a", 0, 0, 0], ["Zr", "2a", 0, 0, 0.1806], ["Zr", "2b", 0.5, 0, 0.8228], ["Te", "2a", 0, 0, 0.7725], ["Te", "2b", 0.5, 0, 0.2309], ["Te", "4c", 0.2474, 0, 0.6093], ["Te", "4c", 0.2558, 0, 0.3939]], "relaxed_in": "r²SCAN+rVV10", "starting_structure": "a calculated one, made by putting other elements into a structure from the Materials Project or the Crystallography Open Database and relaxing it with the learned potential PET-OMat"}, "values": {"plasma_frequency_eV": 4.03, "rms_fermi_velocity_1e5_m_per_s": 12.0, "resistivity_times_mean_free_path_1e-16_ohm_m2": 41.0, "lowest_plasma_frequency_eV": 0.4, "highest_plasma_frequency_eV": 6.89, "resistivity_times_mean_free_path_along_best_axis_1e-16_ohm_m2": 14.9, "resistivity_times_mean_free_path_along_worst_axis_1e-16_ohm_m2": 934}, "ground_state": {"method": "r²SCAN+rVV10", "program": "dft", "energy_above_hull_meV_per_atom": 0, "magnetic_order": "none"}, "notes_on_the_results": {"notes": ["The plasma frequency is 6.89 eV along a, 1.03 along b and 0.40 along c, with a root mean square of 4.03. On their own k-mesh, these sums have 0.14 states per eV and atom at the Fermi level.", "The resistivity times λ is 14.9 × 10⁻¹⁶ Ω m² along a, 210 along b and 934 along c, with a harmonic mean of 41.0.", "Its free electrons move almost only along one direction. Such a metal often opens a gap by a Peierls distortion, which needs a larger cell or less symmetry than the relaxation allows."]}, "run_times": {"this_property": ["r²SCAN+rVV10 single point with band energies, 5 runs (9 atoms, 160 k-points): from 11 s (bands at 68 k-points) to 49 s (bands at 320 k-points) on 16 vCPUs, summing to 2.4 min.", "BoltzTraP2, band interpolation and Boltzmann transport, 3 runs (9 atoms): from 3 s (4 bands, 68 irreducible k-points) to 3 s (5 bands, 351 irreducible k-points) on 4 vCPUs (AMD EPYC), summing to 9 s.", "Together these used 38 vCPU-minutes."]}}